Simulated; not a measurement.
{"formula": "La2Rh4Ga3Ge", "space_group": "P-4m2", "property": "electric field gradients and quadrupole couplings", "method": {"name": "r²SCAN", "program": "dft", "known_error": "In our tests on 74 crystals, 83 quadrupole couplings of various elements lay typically 10% from the measured ones, and within 25% four times in five, though small ones can be far off."}, "notes": ["The gradients are for atoms at rest. Vzz is the tensor's principal value of largest size. A coupling is the size of eQVzz/h, for the isotope's tabulated quadrupole moment Q (Stone, IAEA, INDC(NDS)-0833, 2021). A site's number counts its element's sites in the structure's order."], "caution": "Some of these results are doubtful; see the notes after them.", "values": {"sites": {"La": {"Vzz_1e21_V_per_m2": -1.02, "asymmetry": 0.53, "isotope": "139La", "quadrupole_coupling_size_MHz": 5.06, "highest_NQR_line_MHz": 1.05}, "Rh1": {"Vzz_1e21_V_per_m2": 9.57, "asymmetry": 0.0}, "Rh2": {"Vzz_1e21_V_per_m2": 9.59, "asymmetry": 0.0}, "Rh3": {"Vzz_1e21_V_per_m2": 4.55, "asymmetry": 0.82}, "Ga1": {"Vzz_1e21_V_per_m2": -1.03, "asymmetry": 0.0, "Vzz_axis": "along c", "isotope": "69Ga", "quadrupole_coupling_size_MHz": 4.25, "highest_NQR_line_MHz": 2.12}, "Ga2": {"Vzz_1e21_V_per_m2": -4.41, "asymmetry": 0.04, "Vzz_axis": "along c (towards a neighbouring Rh)", "isotope": "69Ga", "quadrupole_coupling_size_MHz": 18.2, "highest_NQR_line_MHz": 9.11}, "Ge": {"Vzz_1e21_V_per_m2": -3.3, "asymmetry": 0.0, "isotope": "73Ge", "quadrupole_coupling_size_MHz": 15.7, "highest_NQR_line_MHz": 2.61}}}, "structure": {"cell": {"a": 4.369, "c": 9.844}, "sites": [["La", "2g", 0, 0.5, 0.242], ["Rh", "1a", 0, 0, 0], ["Rh", "1b", 0.5, 0.5, 0], ["Rh", "2g", 0, 0.5, 0.623], ["Ga", "1c", 0.5, 0.5, 0.5], ["Ga", "2g", 0, 0.5, 0.877], ["Ge", "1d", 0, 0, 0.5]], "relaxed_in": "r²SCAN", "starting_structure": "a calculated one from the Alexandria database"}, "ground_state": {"method": "r²SCAN", "program": "dft", "energy_above_hull_meV_per_atom": 37, "magnetic_order": "none"}, "notes_on_the_results": {"notes": ["By Löwdin's projections, Ga1's p orbital along the axis of Vzz holds 0.74 electrons, and the two across it 0.68 each on average; Ga2's p orbital along the axis of Vzz holds 0.82 electrons, and the two across it 0.72 each on average. These counts move charge from anions to cations, so they compare only between sites with like neighbours, and to about 0.03 electron. In our tests an imbalance of under 0.2 electron followed the gradient poorly.", "At La, Rh1, Rh2, Rh3 and Ge, a coarser mesh of k-points may change the gradient by up to a quarter, or by 0.04 × 10²¹ V/m² where it is small.", "Where the asymmetry is near 1, Vzz's sign and axis say little."]}, "run_times": {"this_property": ["r²SCAN single point with electric field gradients (10 atoms, 2,028 k-points): 23 s on 16 vCPUs (AMD EPYC).", "r²SCAN single point with electric field gradients (10 atoms, 968 k-points): 52 s on 4 vCPUs (AMD EPYC).", "r²SCAN single point (10 atoms, 486 k-points): 67 s on 4 vCPUs (Intel Xeon).", "Together these used 14 vCPU-minutes."]}}